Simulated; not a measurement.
{"series": "Core levels after a step on several surfaces: TaCl₅ binds at X–H and loses Cl as HCl", "what_changes": "the surface", "about": "These values are gathered from the members' own records, and the series may have further members that aren't given here. A pair of members is compared in the methods that have both. The methods disagree on it if two put it in opposite orders, each by more than any stated margin, and it's otherwise too close to tell if one is within that margin. Signs are counted likewise. A percentage is null where the mean size is within the margin. Agreement between methods doesn't show that they're right.", "quantities": [{"quantity": "Ta 4f7/2 binding energy from the clean face's vacuum level, in eV", "methods_and_checks": ["Plane-wave PAW DFT in VASP 6.6.1, as the difference of total energies with and without a core hole, corrected on a surface for the hole's periodic images. Each functional takes the same structure, which r²SCAN+rVV10 in our DFT code relaxed, mostly from a learned potential's proposal. Each element's binding energies are tied to one measured line, so the functionals' agreement on their size shows little, and it's their changes between members that test them. The runs have a frozen core, and on our test molecules r²SCAN's 2p shifts of Al, Si, P and S were on average 6 to 7% larger than all-electron PySCF's, by up to 0.6 eV, and some metals' were off by as large a share or more. A small shift whose initial- and final-state parts nearly cancel can be off by a larger one. A member with unlike atoms of an element gives the sort that its note names. Unless the quantity names an element, that atom can be of another element from one member to the next, as the one that binds comes first. Outside metals each face has its own zero, its vacuum level, so a change of binding energy between faces includes that of their potentials, and spectra wouldn't show it as it stands. Members can differ in their site and coverage, and their own records have the known errors."], "members": [{"member": "amorphous HfO₂ with 6.7 OH per nm²", "note": "4f7/2 of Ta in Cl4Ta, bonded to 4 Cl, and to 2 O of the surface; its own record has a doubt; its sort is unchecked against measurements", "r²SCAN": 31.2, "HSE06": 31.25, "PBEsol": 30.56}, {"member": "amorphous Ta₂O₅ with 4.7 OH per nm²", "note": "4f7/2 of Ta in Cl4Ta, bonded to 4 Cl, and to O of the surface; its own record has a doubt; its sort is unchecked against measurements", "r²SCAN": 31.39, "HSE06": 31.42, "PBEsol": 30.78}, {"member": "hydroxylated hexagonal La₂O₃(0001), with 10.0 OH per nm²", "note": "4f7/2 of Ta in Cl4Ta, bonded to 4 Cl, and to O of the surface; its own record has a doubt; its sort is unchecked against measurements. Its energy was slow to settle, as La₂O₃'s is without a hole too.", "r²SCAN": 31.07, "HSE06": 31.12, "PBEsol": 30.51}, {"member": "hydroxylated monoclinic HfO₂(-111), with 2.3 terminal OH and 2.3 bridging OH per nm²", "note": "4f7/2 of Ta in Cl4Ta, bonded to 4 Cl, and to 2 O of the surface; its own record has a doubt; its sort is unchecked against measurements", "r²SCAN": 31.55, "HSE06": 31.58, "PBEsol": 30.95}, {"member": "hydroxylated monoclinic HfO₂(001), with 7.6 bridging OH per nm²", "note": "4f7/2 of Ta in Cl4Ta, bonded to 4 Cl, and to 2 O of the surface; its own record has a doubt; its sort is unchecked against measurements", "r²SCAN": 31.65, "HSE06": 31.71, "PBEsol": 31.01}, {"member": "hydroxylated monoclinic ZrO₂(-111), with 4.5 bridging OH per nm²", "note": "4f7/2 of Ta in Cl4Ta, bonded to 4 Cl, and to 2 O of the surface; its sort is unchecked against measurements", "r²SCAN": 31.0, "HSE06": 31.04, "PBEsol": 30.42}, {"member": "hydroxylated α-Al₂O₃(0001), with 15.3 bridging OH per nm²", "note": "4f7/2 of Ta in Cl4Ta, bonded to 4 Cl, and to 3 O of the surface; its sort is unchecked against measurements", "r²SCAN": 30.88, "HSE06": 30.9, "PBEsol": 30.28}, {"member": "α-cristobalite SiO₂(101) with 4.9 single silanols per nm²", "note": "4f7/2 of Ta in Cl4Ta, bonded to 4 Cl, and to 2 O of the surface; its sort is unchecked against measurements", "r²SCAN": 33.1, "HSE06": 33.17, "PBEsol": 32.44}, {"member": "β-Si₃N₄(0001) with 6.0 NH₂ and 6.0 NH per nm²", "note": "4f7/2 of Ta in Cl4Ta, bonded to 4 Cl, and to N of the surface; its own record has a doubt; its sort is unchecked against measurements", "r²SCAN": 29.37, "HSE06": 29.3, "PBEsol": 28.87}], "agreement": {"margin": 0.1, "all methods": {"on_each_member's_sign": {"agree": 9, "disagree": 0}, "on_each_pair's_order": {"agree": 33, "disagree": 0, "too_close_to_tell": 3}}, "HSE06 against r²SCAN": {"on_each_member's_sign": {"agree": 9, "disagree": 0}, "on_each_pair's_order": {"agree": 34, "disagree": 0, "too_close_to_tell": 2}, "mean_difference": 0.0311, "mean_absolute_difference_as_percent_of_the_mean_size": 0.1, "mean_absolute_difference_in_changes_between_members_as_percent_of_their_mean_size": 4.0}, "PBEsol against r²SCAN": {"on_each_member's_sign": {"agree": 9, "disagree": 0}, "on_each_pair's_order": {"agree": 33, "disagree": 0, "too_close_to_tell": 3}, "mean_difference": -0.599, "mean_absolute_difference_as_percent_of_the_mean_size": 1.9, "mean_absolute_difference_in_changes_between_members_as_percent_of_their_mean_size": 5.4}}}, {"quantity": "Cl 2p3/2 binding energy from the clean face's vacuum level, in eV", "methods_and_checks": ["Plane-wave PAW DFT in VASP 6.6.1, as the difference of total energies with and without a core hole, corrected on a surface for the hole's periodic images. Each functional takes the same structure, which r²SCAN+rVV10 in our DFT code relaxed, mostly from a learned potential's proposal. Each element's binding energies are tied to one measured line, so the functionals' agreement on their size shows little, and it's their changes between members that test them. The runs have a frozen core, and on our test molecules r²SCAN's 2p shifts of Al, Si, P and S were on average 6 to 7% larger than all-electron PySCF's, by up to 0.6 eV, and some metals' were off by as large a share or more. A small shift whose initial- and final-state parts nearly cancel can be off by a larger one. A member with unlike atoms of an element gives the sort that its note names. Unless the quantity names an element, that atom can be of another element from one member to the next, as the one that binds comes first. Outside metals each face has its own zero, its vacuum level, so a change of binding energy between faces includes that of their potentials, and spectra wouldn't show it as it stands. Members can differ in their site and coverage, and their own records have the known errors."], "members": [{"member": "amorphous HfO₂ with 6.7 OH per nm²", "note": "2p3/2 of Cl in Cl4Ta, bonded to Ta, and to Hf of the surface; its own record has a doubt; its sort is unchecked against measurements", "r²SCAN": 203.35, "HSE06": 203.4, "PBEsol": 203.33}, {"member": "amorphous Ta₂O₅ with 4.7 OH per nm²", "note": "2p3/2 of Cl in Cl4Ta, bonded to Ta; its own record has a doubt; its sort is unchecked against measurements", "r²SCAN": 203.67, "HSE06": 203.73, "PBEsol": 203.66}, {"member": "hydroxylated hexagonal La₂O₃(0001), with 10.0 OH per nm²", "note": "2p3/2 of Cl in Cl4Ta, bonded to Ta; its own record has a doubt; its sort is unchecked against measurements. Its energy was slow to settle, as La₂O₃'s is without a hole too.", "r²SCAN": 203.71, "HSE06": 203.77, "PBEsol": 203.67}, {"member": "hydroxylated monoclinic HfO₂(-111), with 2.3 terminal OH and 2.3 bridging OH per nm²", "note": "2p3/2 of Cl in Cl4Ta, bonded to Ta, and to Hf of the surface; the mean of 1 at 203.72 and 1 at 204.10 in r²SCAN; its own record has a doubt; its sort is unchecked against measurements", "r²SCAN": 203.91, "HSE06": 203.96, "PBEsol": 203.92}, {"member": "hydroxylated monoclinic HfO₂(001), with 7.6 bridging OH per nm²", "note": "2p3/2 of Cl in Cl4Ta, bonded to Ta, and to Hf of the surface; its own record has a doubt; its sort is unchecked against measurements", "r²SCAN": 203.89, "HSE06": 203.94, "PBEsol": 203.88}, {"member": "hydroxylated monoclinic ZrO₂(-111), with 4.5 bridging OH per nm²", "note": "2p3/2 of Cl in Cl4Ta, bonded to Ta, and to Zr of the surface; the mean of 1 at 203.10 and 1 at 203.68 in r²SCAN; its sort is unchecked against measurements", "r²SCAN": 203.39, "HSE06": 203.44, "PBEsol": 203.42}, {"member": "hydroxylated α-Al₂O₃(0001), with 15.3 bridging OH per nm²", "note": "2p3/2 of Cl in Cl4Ta, bonded to Ta; its sort is unchecked against measurements", "r²SCAN": 202.44, "HSE06": 202.46, "PBEsol": 202.49}, {"member": "α-cristobalite SiO₂(101) with 4.9 single silanols per nm²", "note": "2p3/2 of Cl in Cl4Ta, bonded to Ta; the mean of 3 at 204.76 and 1 at 205.39 in r²SCAN; its sort is unchecked against measurements", "r²SCAN": 204.92, "HSE06": 204.95, "PBEsol": 204.9}, {"member": "β-Si₃N₄(0001) with 6.0 NH₂ and 6.0 NH per nm²", "note": "2p3/2 of Cl in Cl4Ta, bonded to Ta; its own record has a doubt; its sort is unchecked against measurements", "r²SCAN": 202.41, "HSE06": 202.4, "PBEsol": 202.46}], "agreement": {"margin": 0.1, "all methods": {"on_each_member's_sign": {"agree": 9, "disagree": 0}, "on_each_pair's_order": {"agree": 32, "disagree": 0, "too_close_to_tell": 4}}, "HSE06 against r²SCAN": {"on_each_member's_sign": {"agree": 9, "disagree": 0}, "on_each_pair's_order": {"agree": 32, "disagree": 0, "too_close_to_tell": 4}, "mean_difference": 0.04, "mean_absolute_difference_as_percent_of_the_mean_size": 0.0, "mean_absolute_difference_in_changes_between_members_as_percent_of_their_mean_size": 2.8}, "PBEsol against r²SCAN": {"on_each_member's_sign": {"agree": 9, "disagree": 0}, "on_each_pair's_order": {"agree": 32, "disagree": 0, "too_close_to_tell": 4}, "mean_difference": 0.00444, "mean_absolute_difference_as_percent_of_the_mean_size": 0.0, "mean_absolute_difference_in_changes_between_members_as_percent_of_their_mean_size": 4.4}}}, {"quantity": "shift from the substrate's own line, of a surface atom that the species has changed, in eV", "methods_and_checks": ["Plane-wave PAW DFT in VASP 6.6.1, as the difference of total energies with and without a core hole, corrected on a surface for the hole's periodic images. Each functional takes the same structure, which r²SCAN+rVV10 in our DFT code relaxed, mostly from a learned potential's proposal. Each element's binding energies are tied to one measured line, so the functionals' agreement on their size shows little, and it's their changes between members that test them. The runs have a frozen core, and on our test molecules r²SCAN's 2p shifts of Al, Si, P and S were on average 6 to 7% larger than all-electron PySCF's, by up to 0.6 eV, and some metals' were off by as large a share or more. A small shift whose initial- and final-state parts nearly cancel can be off by a larger one. A member with unlike atoms of an element gives the sort that its note names. Unless the quantity names an element, that atom can be of another element from one member to the next, as the one that binds comes first. Outside metals each face has its own zero, its vacuum level, so a change of binding energy between faces includes that of their potentials, and spectra wouldn't show it as it stands. Members can differ in their site and coverage, and their own records have the known errors."], "members": [{"member": "amorphous HfO₂ with 6.7 OH per nm²", "note": "1s of surface O bonded to Hf, and to Ta of the species; its own record has a doubt; its sort is unchecked against measurements", "r²SCAN": 0.8, "HSE06": 0.81, "PBEsol": 0.7}, {"member": "amorphous Ta₂O₅ with 4.7 OH per nm²", "note": "1s of surface O bonded to Ta, and to Ta of the species; its own record has a doubt; its sort is unchecked against measurements", "r²SCAN": 0.72, "HSE06": 0.67, "PBEsol": 0.65}, {"member": "hydroxylated hexagonal La₂O₃(0001), with 10.0 OH per nm²", "note": "1s of surface O bonded to 2 La, and to Ta of the species; its own record has a doubt; its sort is unchecked against measurements. Its energy was slow to settle, as La₂O₃'s is without a hole too.", "r²SCAN": 3.64, "HSE06": 3.73, "PBEsol": 3.4}, {"member": "hydroxylated monoclinic HfO₂(-111), with 2.3 terminal OH and 2.3 bridging OH per nm²", "note": "4f7/2 of surface Hf bonded to 6 O, and to Cl of the species; its own record has a doubt; its sort is unchecked against measurements", "r²SCAN": 0.23, "HSE06": 0.25, "PBEsol": 0.2}, {"member": "hydroxylated monoclinic HfO₂(001), with 7.6 bridging OH per nm²", "note": "4f7/2 of surface Hf bonded to 6 O, and to Cl of the species; its own record has a doubt; its sort is unchecked against measurements", "r²SCAN": 0.31, "HSE06": 0.33, "PBEsol": 0.27}, {"member": "hydroxylated monoclinic ZrO₂(-111), with 4.5 bridging OH per nm²", "note": "3d5/2 of surface Zr bonded to 6 O, and to Cl of the species; the mean of 1 at -0.20 and 1 at 0.32 in r²SCAN; its sort is unchecked against measurements", "r²SCAN": 0.06, "HSE06": 0.07, "PBEsol": 0.04}, {"member": "hydroxylated α-Al₂O₃(0001), with 15.3 bridging OH per nm²", "note": "1s of surface O bonded to 2 Al, and to Ta of the species; its sort is unchecked against measurements", "r²SCAN": 0.47, "HSE06": 0.5, "PBEsol": 0.45}, {"member": "α-cristobalite SiO₂(101) with 4.9 single silanols per nm²", "note": "1s of surface O bonded to Si, and to Ta of the species; its sort is unchecked against measurements", "r²SCAN": -0.53, "HSE06": -0.52, "PBEsol": -0.5}, {"member": "β-Si₃N₄(0001) with 6.0 NH₂ and 6.0 NH per nm²", "note": "1s of surface N bonded to Si, and to Ta of the species; its own record has a doubt; its sort is unchecked against measurements", "r²SCAN": -0.01, "HSE06": 0.03, "PBEsol": 0.04}], "agreement": {"margin": 0.1, "all methods": {"on_each_member's_sign": {"agree": 7, "disagree": 0, "too_close_to_tell": 2}, "on_each_pair's_order": {"agree": 33, "disagree": 0, "too_close_to_tell": 3}}, "HSE06 against r²SCAN": {"on_each_member's_sign": {"agree": 7, "disagree": 0, "too_close_to_tell": 2}, "on_each_pair's_order": {"agree": 33, "disagree": 0, "too_close_to_tell": 3}, "mean_difference": 0.02, "mean_absolute_difference_as_percent_of_the_mean_size": 4.1, "mean_absolute_difference_in_changes_between_members_as_percent_of_their_mean_size": 3.4}, "PBEsol against r²SCAN": {"on_each_member's_sign": {"agree": 7, "disagree": 0, "too_close_to_tell": 2}, "on_each_pair's_order": {"agree": 33, "disagree": 0, "too_close_to_tell": 3}, "mean_difference": -0.0489, "mean_absolute_difference_as_percent_of_the_mean_size": 8.9, "mean_absolute_difference_in_changes_between_members_as_percent_of_their_mean_size": 8.1}}}]}